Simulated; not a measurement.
{"fragment": "CH3CH2CH2CH2", "formula": "C4H9", "face": "Ru(0001)", "about": "Part of a network of reactions for the thermal atomic layer deposition of Ru on itself. The slab was cut from the crystal at rev-vdW-DF2's lattice (a = 2.711, c = 4.276 Å), and is 6.4 Å thick, with its lowest 50% of atoms held. In rev-vdW-DF2's tests of this slab with Cl, CO and an adatom, a finer k-mesh than the energies' moved an energy of adsorption by up to 0.01 eV (0.5%), a wider cell (where the site was the same) by 0.01 eV (0.6%), and more held layers by 0.07 eV (3.3%), where the percentages are of those energies' mean size.", "method": "Plane-wave PAW DFT. rev-vdW-DF2 made the structures and vibrations, from starts that learned potentials proposed, and r²SCAN+rVV10, optB88-vdW and RPBE are single points on those structures. optB88-vdW is close kin to rev-vdW-DF2, so their agreement shows little, and RPBE has no dispersion, so it binds large fragments too weakly. A star marks what is adsorbed. Each fragment is alone in its cell on a clean face, where a film that grows is crowded and rough. Energies are electronic, with no zero-point energy unless they say so. The slab is Ru64, with its lowest 32 atoms held, in a cell of 1.02 nm² by 25 Å, with a dipole correction. Its k-mesh is 2×2 shifted for structures and 3×3 shifted for energies, which are extrapolated from a Gaussian smearing of 0.2 eV. Each energy had a search for lower electronic states. rev-vdW-DF2's also tested for a magnet, and the other methods have spin only where it found one. Free molecules and solids were relaxed in rev-vdW-DF2 too, in cells and meshes of their own, and each method has one cutoff for them and the slab. Atoms count as bonded within 1.22 times the sum of their covalent radii plus 0.1 Å, and hollows of different stacking aren't told apart. Wavenumbers are with the slab held still, so by the reduced mass the stretch of a bond to one of its atoms is too low, by up to about half where that atom is much the lighter.", "search": "The learned potential PET-MAD relaxed 56 starts, which were made by docking it at random sites. It then tried 32 changes to the lowest. Another learned potential relaxed 96 more starts. DFT relaxed 5 of the proposed structures.", "known_errors": ["Against 9 binding energies of H, O and small molecules on Ru, Rh and Ir, derived from measurements, the mean absolute error was 0.33 eV (29% of the mean size) in rev-vdW-DF2, 0.49 (43%) in r²SCAN+rVV10, 0.33 (29%) in optB88-vdW and 0.29 (25%) in RPBE. In rev-vdW-DF2, all of them were too strong. RPBE's error is mostly that of NH₃ and two alkanes, which it binds too weakly or not at all. In rev-vdW-DF2, 7 differences between them of over 0.2 eV (0.61 on average) were 25% off, and 100% had the right sign. So rev-vdW-DF2 missed our pass mark (0.2 eV and 25%, with differences under 50% off and 85% right in sign). Trends between faces are barely tested. No measured case had a halogen, a precursor or a large ligand, or was on Mo or a compound.", "A random 75 early fragments were searched again, about three times as hard and from another seed. In rev-vdW-DF2 that found a state over 0.1 eV lower (3% of a mean formation energy) in 6 of them, by at most 0.8 eV. The larger ones among them had had about 50 to 65 starts on PET-MAD, where later ones have 112."], "first_starts_that_became_something_else_on_PET-MAD": {"CH3CH2CHCH2* + H*": 2}, "formation_energy_eV": {"reaction": "4 CH4(g) → CH3CH2CH2CH2* + 3.5 H2(g)", "rev-vdW-DF2": 1.8, "r²SCAN+rVV10": 1.88, "optB88-vdW": 1.85, "RPBE": 3.42, "range": "1.62 eV, 72% of their mean size (0.08 eV without RPBE)", "signs": "agree"}, "in_rev-vdW-DF2": {"bonded": "C to 2 Ru; H to 1 Ru (×2)", "bonds_to_the_slab_Å": {"C1–Ru(s)": [2.18, 2.41], "H3–Ru(s)": [1.98], "H5–Ru(s)": [1.96]}, "own_bonds_Å": {"C1–H3": 1.16, "C1–C4": 1.53, "C4–H5": 1.15, "C4–C7": 1.52, "C7–C10": 1.52}, "bader_charge_e": -0.23, "bader_charges_e": {"C1": -0.27, "C4": 0.01, "C7": 0.05, "C10": 0.03}, "work_function_eV": {"clean": 5.3, "with_it": 4.48}, "d_band_centre_of_the_bonded_atoms_when_clean_eV": -1.46, "largest_move_of_a_slab_atom_Å": 0.08, "wavenumbers_cm-1": "50 56 107 124 161 222 276 321 391 435 520 673 809 844 966 992 1030 1043 1110 1155 1194 1206 1248 1304 1358 1365 1390 1436 1439 1496 2385 2395 2705 2891 2904 2908 2931 2979 3015", "poses_and_their_eV_above_it_on_the_structures_mesh": [["C to 2 Ru; H to 1 Ru (×2)", 0.0], ["C to 3 Ru; C to 1 Ru; H to 1 Ru", 0.01], ["C to 3 Ru; H to 1 Ru (×2); C to 1 Ru", 0.03], ["C to 2 Ru; H to 1 Ru (×2)", 0.04]], "structure_Å": "C1 0.00 0.00 1.88; H2 -0.93 0.04 2.49; H3 0.25 -1.12 1.96; C4 1.13 0.77 2.57; H5 2.08 0.91 1.94; H6 1.55 0.16 3.39; C7 0.74 2.14 3.11; H8 -0.09 2.02 3.83; H9 0.30 2.75 2.27; C10 1.90 2.90 3.73; H11 1.59 3.89 4.09; H12 2.70 3.06 2.98; H13 2.34 2.34 4.57; Ru(s) 0.43 -1.47 0.03; Ru(s) -0.86 0.82 0.05; Ru(s) 1.83 0.87 0.00"}, "run_times": ["a search for a fragment's poses with the learned potential PET-MAD (77 atoms): 203 s on 16 vCPUs (AMD EPYC).", "relaxations with a learned potential, and not DFT (77 atoms): 11 s on one shared H100.", "rev-vdW-DF2 relaxation of a slab, 6 runs (64 to 77 atoms): 29 to 162 s each on 16 vCPUs (AMD EPYC).", "rev-vdW-DF2 single point on a slab, with a search for lower electronic states, 4 runs (64 to 77 atoms): 18 to 320 s each on 16 vCPUs (AMD EPYC).", "r²SCAN+rVV10 single point on a slab, with a search for lower electronic states, 2 runs (64 to 77 atoms): 115 to 150 s each on 16 vCPUs (AMD EPYC).", "optB88-vdW single point on a slab, with a search for lower electronic states, 2 runs (64 to 77 atoms): 35 to 53 s each on 16 vCPUs (AMD EPYC).", "RPBE single point on a slab, with a search for lower electronic states, 2 runs (64 to 77 atoms): 31 to 44 s each on 16 vCPUs (AMD EPYC).", "rev-vdW-DF2 force constants of an adsorbate by finite differences in the DFT code, 3 runs (77 atoms): 336 to 386 s each on 16 vCPUs (AMD EPYC)."]}